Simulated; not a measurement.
{"formula": "Sc4NiIrCu2", "space_group": "R-3m", "property": "optical response and colour of a metal", "method": {"name": "r²SCAN", "program": "dft", "known_error": "In our tests on 21 metals, its reflectance near 633 nm missed the measured one by 4 percentage points in the median, but by 19 to 28 in copper, TiN and AuAl₂, and in an earlier test by 38 in VN."}, "notes": ["The spectrum is that of independent particles, without local fields or spin–orbit coupling. The free electrons' damping isn't calculated, but taken as 0.1 eV. The transitions between bands are smeared by 0.1 eV, and their lifetimes, which would smooth peaks and dips, are left out.", "A reflectance is a flat surface's at normal incidence, and the colour is that of its mirror reflection in daylight. They and ε are means over polarisations. The film is free-standing and has that mean ε, and the sunlight is AM1.5G. The sphere is far smaller than the wavelength, and a value for a range is a mean over photon energy. The dip is the lowest clear local minimum from 390 to 750 nm, and its place is only rough.", "r²SCAN puts the filled d bands of Cu too high, so any transitions from them begin too low, in a true metal by some tenths of an eV.", "The lowest plasmon is taken as the first energy at which ε₁ rises through zero with an ε₂ under 2, or under 5 if that zero is sharp. The strongest peak of energy loss can lie far higher. Over 8 eV ε₁ often grazes zero, so the plasmon can be many eV wide, and another zero could have counted. Its energy hasn't been tested against measurement."], "values": {"unscreened_plasma_energy_of_free_electrons_eV": 4.69, "least_unscreened_plasma_energy_over_polarisations_eV": 4.61, "polarisation_of_plasmon_and_onset": "none, as they are those of the mean ε", "lowest_plasmon_eV": 13.39, "interband_onset_eV": null, "reflectance_percent": {"450 nm": 38, "550 nm": 43, "633 nm": 44, "650 nm": 45}, "permittivity_at_633_nm": {"ε1": -0.51, "ε2": 11}, "dip_in_reflectance": {"wavelength_nm": 400, "reflectance_percent": 31}, "interband_ε2": {"0.5 eV": 97, "0.75 eV": 31, "1 eV": 12, "1.25 eV": 7.3, "1.5 eV": 8.9, "2 eV": 10, "3 eV": 7.6, "5 eV": 9.9}, "plasmonic_quality_−ε1/ε2_at_633_nm": 0.05, "colour_CIELAB": {"L*": 71, "a*": -1, "b*": 6, "C*": 6}, "sunlight_absorbed_by_an_opaque_piece_percent": 42, "daylight_through_a_10_nm_film_percent": 39, "width_of_hyperbolic_range_eV": 0.0, "absorption_of_a_small_sphere_in_water_um2_per_um3": {"400 to 700 nm": 22, "700 to 1350 nm": 9.6}, "mean_interband_ε2_from_800_to_2500_nm": 24}, "structure": {"cell": {"a": 4.535, "c": 22.247}, "sites": [["Sc", "6c", 0, 0, 0.1242], ["Sc", "6c", 0, 0, 0.3743], ["Ni", "3a", 0, 0, 0], ["Ir", "3b", 0, 0, 0.5], ["Cu", "6c", 0, 0, 0.2489]], "relaxed_in": "r²SCAN", "starting_structure": "a calculated one from the Alexandria database"}, "ground_state": {"method": "r²SCAN", "program": "dft", "energy_above_hull_meV_per_atom": 6, "magnetic_order": "none"}, "notes_on_the_results": {"notes": ["The free electrons' plasma energy is 4.69 eV (4.6 across c and 4.8 along c). The mean ε₁ first rises through zero at 2.02 eV, but with an ε₂ of 11 that is too damped to count as a plasmon. The lowest zero that is sharp, or has little loss, is the plasmon at 13.39 eV.", "Up to 8 eV, the mean ε₂ of the transitions between bands has local peaks of 11 at 2.2 eV and 14 at 4.6 eV. It is already over 1 at 0.3 eV, the lowest energy that is looked at, so no onset is given. A clear window, in which it stays under 1 just above the plasmon, is looked for only where the plasmon lies under 5 eV.", "At 633 nm, depending on the polarisation, it reflects 45% across c and 42% along c, a contrast of 2 points by the unrounded values.", "Between 0.5 and 5 eV, a small sphere of it in water absorbs with its most prominent peak at 2.94 eV, where its cross-section for each volume is 27 μm² per μm³ and ε is 1.8 + 7.3i for the polarisation that absorbs most. By 5 eV that cross-section has risen further, to 51. The sphere's plasmon needs ε₁ near −3.5 and a small ε₂.", "From 2.31 eV to 2.42 eV, ε₁ is negative for one polarisation and positive for another, and that is the widest of several such stretches. But to count as hyperbolic it has to be larger in size than ε₂ in both, and no such range is 0.05 eV wide. Within that stretch it comes nearest at 2.36 eV, where ε is 0.18 + 9.7i across c and −0.12 + 11i along c."]}, "run_times": {"this_property": ["r²SCAN single point with independent-particle optics (8 atoms, 500 k-points, 130 bands, k·p interpolation between the k-points): 90 s on 4 vCPUs (AMD EPYC)."]}}